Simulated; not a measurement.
{"formula": "Ba2VS4", "space_group": "P2_1/m", "property": "magnetic ground state among collinear orders", "method": {"name": "r²SCAN+rVV10", "program": "dft", "known_error": "On insulators without a U in our tests, it told rightly whether a magnet has a net moment or is an antiferromagnet in 124 of 135, missed measured ordered moments by 0.4 μB on average, and gave an order to 9 of 22 that really have none. Its competing phases and elements may have used one too. Put on one zero, their energies agreed within 0.13 meV per atom in nine of ten, but about one magnetic run in fifty ended in another state."}, "notes": ["The moments are spins alone, and a site's is that within a sphere whose radius is about 0.4 of its atom's shortest bond."], "caution": "Some of these results are doubtful; see the notes after them.", "structure": {"cell": {"a": 6.695, "b": 6.661, "c": 8.994, "beta": 109.62}, "sites": [["Ba", "2e", 0.194, 0.25, 0.4167], ["Ba", "2e", 0.2929, 0.25, 0.9631], ["V", "2e", 0.704, 0.25, 0.7858], ["S", "2e", 0.858, 0.25, 0.0465], ["S", "2e", 0.9176, 0.25, 0.6438], ["S", "4f", 0.4866, 0.5044, 0.7211]], "relaxed_in": "r²SCAN+rVV10", "starting_structure": "a calculated one from the Alexandria database"}, "values": {"magnetic_order": "ferromagnetic", "kind_of_order_is_decided_in_this_method": false, "net_moment_μB_per_formula_unit": 1.0, "magnetisation_T": 0.062, "site_moments_μB": {"V": 0.85}, "list_of_orders_from_another_structure_or_filling": [{"order": "spins opposed in half of the V–V pairs at 5.53 Å, half at 6.03 Å and half at 6.38 Å", "energy_meV_per_magnetic_atom": -14.7}, {"order": "parallel spins", "energy_meV_per_magnetic_atom": 0}, {"order": "spins opposed in none of the V–V pairs at 5.53 Å, all at 6.03 Å and none at 6.38 Å", "energy_meV_per_magnetic_atom": 1.0}, {"order": "spins opposed in all of the V–V pairs at 5.53 Å, all at 6.03 Å and none at 6.38 Å", "energy_meV_per_magnetic_atom": 2.0}]}, "ground_state": {"method": "r²SCAN+rVV10", "program": "dft", "energy_above_hull_meV_per_atom": 17}, "notes_on_the_results": {"notes": ["By their coarse meshes of k-points, the list's energies can be several meV off.", "The runs in the list of orders had another structure, spin state or filling of the orbitals than the ground state, so their energies don't measure the coupling of its spins.", "The magnetic order is undecided, since an order that lay near or below parallel spins in rougher runs has no final run on this structure. The values are for the lowest that has one.", "This is the lowest state found from 11 collinear starts. The list's distances and energies, per V, are from rougher runs with fewer k-points, on the structure to which parallel spins first relaxed. With the two compared states relaxed and with the full k-points, the best other state (spins opposed in all of the pairs at 5.53 Å, all at 6.03 Å and all at 6.38 Å) lies 4.9 meV per V higher. The list leaves out further states, from +2.3 up.", "Parallel spins gain 29 meV per V by a distortion that changes the crystal's symmetry, to which an opposed order led.", "A distortion to a lower symmetry strains the crystal by up to 0.3% and shifts atoms by up to 0.02 Å, which is averaged out in the structure that is given.", "Another order, which lay 11.0 meV per V below parallel spins in the rougher runs, has no final run on this state's structure. So their lead may be smaller.", "Calculated moments can open a gap as narrow as this crystal's in one that is really a metal, as r²SCAN's do in TaSe₂, though a real gap may also be wider."]}}